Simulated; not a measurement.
{"formula": "Mn3VI8", "space_group": "R-3m", "property": "effective masses", "method": {"name": "r²SCAN+U+rVV10 without spin–orbit coupling or phonons, as the bare bands' conductivity masses, averaged over each edge's carriers at 300 K", "program": "The DFT code and BoltzTraP2 26.3.1", "known_error": "We have no test on magnets, whose masses depend strongly on the functional and the U."}, "notes": ["A carrier's mass is the harmonic mean over directions.", "The distance to the next band is the least at one k-point, among the states within 0.1 eV of the edge.", "Spin–orbit coupling on its heavy atoms can change the masses markedly.", "Spin–orbit coupling splits a degenerate valence top, and can make the holes' density-of-states mass lighter.", "The moments are held in their order, which a real crystal may have lost at 300 K. Another order, even of nearly the same energy, can halve or double a heavy mass.", "Values are capped at 50 mₑ. A heavier mass is only rough, and the interpolation's noise can make it far too light.", "These masses can depend strongly on the U, and with the same U two codes differed by a quarter in one of our tests. Real carriers in such a crystal may hop as small polarons, which are left out.", "The remaining notes are on the crystal's structure and ground state.", "In our tests on five chlorides and bromides, the gap in r²SCAN with a U was up to 1.5 eV too narrow.", "With spin–orbit coupling a gap in r²SCAN+U+rVV10 is usually too narrow, so it needn't be nearer the real one than the gap without.", "r²SCAN+U+rVV10 can choose the wrong magnetic order, or give one to a crystal that really has none."], "caution": "The crystal's structure or ground state is in some doubt; see the notes after the results.", "values": {"electron_mass_mₑ": 1.4, "electron_masses_by_direction_mₑ": {"in the ab plane": 0.97, "along c": 21}, "electron_density_of_states_mass_mₑ": 3.4, "effective_density_of_conduction_states_at_300_K_per_cm3": 1.6e+20, "distance_to_the_next_conduction_band_of_its_spin_eV": 0.0, "hole_mass_mₑ": 1.9, "hole_masses_by_direction_mₑ": {"in the ab plane": 1.3, "along c": "over 50"}, "hole_density_of_states_mass_mₑ": 3.8, "effective_density_of_valence_states_at_300_K_per_cm3": 1.8e+20, "distance_to_the_next_valence_band_of_its_spin_eV": 0.0}, "structure": {"cell": {"a": 8.266, "c": 20.533}, "sites": [["Mn", "9d", 0.5, 0, 0.5], ["V", "3b", 0, 0, 0.5], ["I", "6c", 0, 0, 0.2482], ["I", "18h", 0.1645, 0.8355, 0.5802]], "relaxed_in": "r²SCAN+U+rVV10 (U = 1.7 eV on Mn and 1 eV on V)", "starting_structure": "a guess, made by putting other elements into another crystal's structure, and relaxing or resizing it with learned potentials"}, "ground_state": {"method": "r²SCAN+U+rVV10", "program": "dft", "energy_above_hull_meV_per_atom": 0, "magnetic_order": "antiferromagnetic"}, "notes_on_the_results": {"notes": ["Two bands of one spin meet at the conduction bottom, to within 5 meV.", "Holes: 1.29 mₑ in the ab plane and 1900 along c, with a harmonic mean of 1.93. Their density-of-states mass, with all bands and valleys, is 3.78 mₑ. Two bands of one spin meet at the edge, to within 5 meV.", "The magnetic cell is twice as large as the crystal's primitive cell. That folds the bands, so the next band can be the same one, brought from another wavevector.", "The remaining notes are on the crystal's structure and ground state.", "The ground state's band edges weren't searched for again with spin–orbit coupling, so its gap with that may be too wide."]}, "run_times": {"this_property": ["r²SCAN+U+rVV10 single point with band energies, 9 runs (24 atoms, 49 k-points, spin-polarised): from 20 s (bands at 1 k-point) to 9.0 min (bands at 160 k-points) on 16 vCPUs, summing to 30 min.", "BoltzTraP2, band interpolation and Boltzmann transport (24 atoms, 26 bands, 572 irreducible k-points): 9 s on 4 vCPUs (AMD EPYC).", "Together these used 8.1 vCPU-hours."]}}